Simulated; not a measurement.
{"formula": "BaRh2IrGa4", "space_group": "R-3m", "property": "plasma frequency and Fermi velocity", "method": {"name": "r²SCAN", "program": "The DFT code and BoltzTraP2 26.3.1", "known_error": "In our tests on 28 metals, its plasma frequencies missed the measured ones by 13% in the median and were mostly too high, most of all in the magnets Fe and FeSn, at 1.7 and 2.6 times the measured."}, "notes": ["BoltzTraP2 interpolated the bands from 438 irreducible k-points. The sums over the Fermi surface are at 300 K, without spin–orbit coupling. The plasma frequency is Drude's, unscreened. All electrons are taken to have one mean free path λ, which isn't calculated. Correlations that make electrons heavier are left out."], "values": {"plasma_frequency_eV": 3.95, "rms_fermi_velocity_1e5_m_per_s": 5.23, "resistivity_times_mean_free_path_1e-16_ohm_m2": 18.2, "lowest_plasma_frequency_eV": 1.46, "highest_plasma_frequency_eV": 4.73, "resistivity_times_mean_free_path_along_best_axis_1e-16_ohm_m2": 12.9, "resistivity_times_mean_free_path_along_worst_axis_1e-16_ohm_m2": 105}, "structure": {"cell": {"a": 4.222, "c": 29.252}, "sites": [["Ba", "3a", 0, 0, 0], ["Rh", "6c", 0, 0, 0.2257], ["Ir", "3b", 0, 0, 0.5], ["Ga", "6c", 0, 0, 0.1345], ["Ga", "6c", 0, 0, 0.4125]], "relaxed_in": "r²SCAN", "starting_structure": "a calculated one from the Alexandria database"}, "ground_state": {"method": "r²SCAN", "program": "dft", "energy_above_hull_meV_per_atom": 94, "magnetic_order": "none"}, "notes_on_the_results": {"notes": ["The plasma frequency is 4.73 eV in the ab plane and 1.46 along c, with a root mean square of 3.95. On their own k-mesh, these sums have 0.41 states per eV and atom at the Fermi level.", "The resistivity times λ is 12.9 × 10⁻¹⁶ Ω m² in the ab plane and 105 along c, with a harmonic mean of 18.2."]}, "run_times": {"this_property": ["r²SCAN single point with band energies (8 atoms, 392 k-points, bands at 66 k-points): 19 s on 4 vCPUs (Intel Xeon).", "r²SCAN single point with band energies, 4 runs (8 atoms, 392 k-points): from 9 s (bands at 438 k-points) to 19 s (bands at 320 k-points) on 16 vCPUs (AMD EPYC), summing to 54 s.", "BoltzTraP2, band interpolation and Boltzmann transport, 3 runs (8 atoms, 5 bands): from 5 s (66 irreducible k-points) to 6 s (438 irreducible k-points) on 4 vCPUs (Intel Xeon), summing to 16 s.", "Together these used 17 vCPU-minutes."]}}